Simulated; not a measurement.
{"material": "amorphous Zr₅₂Hf₂₇Sr₂₁ oxynitride with 16% N", "family": "amorphous high-κ oxides", "design": {"base": "Zr", "second": "Sr", "second_percent": 21, "third": "Hf", "third_percent": 27, "fourth": null, "fourth_percent": 0, "nitrogen": 16}, "nominal_atomic_percent": {"Hf": 10.16, "N": 9.98, "O": 52.39, "Sr": 7.9, "Zr": 19.57}, "method": "One cell of this glass, which learned potentials quenched from the melt and DFT then relaxed. One cell's values scatter about the glass's. Springs kept the hot anions from pairing. So fast a quench leaves more disorder than a real glass has, and the composition may really crystallise or unmix. VASP then calculated the cells in r²SCAN+rVV10 at one k-point, without spin. A cell counts as relaxed if no force is over 0.15 eV/Å. A learned potential proposes how the ions follow a strain or a field, and directions in which it slides are pinned. That can leave one cell's modulus a fifth too high. The moduli are Voigt's averages, an upper bound. Neighbours are counted within 1.32 times the cation's usual distance to its three nearest anions, and their means are over the cations. The mean bond length averages each kind of bond's median. The formation energy is from the elements' crystals and molecules, whose runs had their own cutoff and k-meshes, with no correction. The electrons' responses are plain r²SCAN's. The spectrum is of independent electrons on a finer mesh, with the empty bands raised by HSE06's shift. Tauc's line is fitted where α is 30,000 to 200,000 per cm, and no gap is given where it ends well below the cells' lowest transitions. The index is at 633 nm, from ε∞ in a finite field, with that spectrum's dispersion.", "check_against_measurements": {"summary": "Against measurements on dense films and bulk glasses of oxides and oxynitrides, this method's mean error, and its root-mean-square error in a change, were: density 1% low and 5% (45 cases); Young's modulus 18% low and 21% (29 cases); index 1% high and 3% (34 cases); dielectric constant κ 3% low and 37% (76 cases); Tauc gap 13% low and 23% (31 cases, and 1 with no value). Over amorphous materials of all sorts, they were 1% high and 2% for 50 bond lengths, and 1% high and 13% for 53 coordination numbers. No formation energy or thermal conductivity was compared.", "properties": {"density": {"bar": "met", "least_change_taken_as_resolved": "12%"}, "Young's modulus": {"bar": "missed, with an error in a change of 21% (23% among films), against a bar of 11% and 64% for predicting no change", "least_change_taken_as_resolved": "26%"}, "refractive index": {"bar": "missed, with an error in a change of 4.1% among films, against a bar of 3.5% and 19% for predicting no change", "least_change_taken_as_resolved": "7%"}, "dielectric constant κ": {"bar": "missed, with an error in a change of 37% (45% among films), against a bar of 15% and 90% for predicting no change", "least_change_taken_as_resolved": "57%"}, "Tauc gap": {"bar": "missed, with an error in a change of 23%, against a bar of 9% and 39% for predicting no change", "least_change_taken_as_resolved": "26%"}, "mean bond length": {"bar": "missed, with an error in a change of 2.7% among films, against a bar of 2% and 22% for predicting no change", "least_change_taken_as_resolved": "4%"}, "mean coordination number": {"bar": "missed, with an error in a change of 13% (15% among films), against a bar of 10% and 69% for predicting no change", "least_change_taken_as_resolved": "17%"}}}, "known_limit": "In the comparison with measurements, five of nine films with much La or Zr had a calculated κ of 1.6 to 1.8 times the measured one, though two of LaLuO₃ had a third too little. So a rise in κ that comes from adding either may not be real.", "atoms_in_the_cell": {"Hf": 10, "N": 10, "O": 53, "Sr": 8, "Zr": 20}, "density_g_per_cm3": 6.328, "youngs_modulus_gpa": 135.487, "mean_coordination": 6.368, "mean_bond_length_angstrom": 2.241, "formation_energy_ev_per_atom": -3.29, "static_dielectric_constant": 20.423, "refractive_index": 2.18, "tauc_gap_ev": 3.904, "bulk_modulus_gpa": 113.12, "shear_modulus_gpa": 52.095, "electronic_dielectric_constant": 4.543, "hse06_gap_between_levels_at_gamma_ev": 3.888, "failures": [], "structure_from_the_learned_potential": {"cubic_cell_side_angstrom": 11.18, "positions_angstrom": {"Hf": [[1.877, 6.578, 7.191], [7.302, 10.746, 3.678], [2.264, 10.238, 7.281], [4.434, 4.173, 6.741], [0.992, 6.157, 1.858], [4.382, 8.434, 1.899], [1.988, 4.966, 9.846], [10.933, 0.636, 3.686], [8.429, 8.853, 5.979], [10.193, 6.011, 4.636]], "N": [[2.779, 7.161, 2.58], [9.395, 9.247, 7.747], [0.229, 8.18, 1.036], [6.972, 1.561, 3.152], [8.979, 10.074, 10.49], [5.469, 11.039, 5.195], [9.197, 10.535, 2.483], [1.751, 1.319, 3.901], [10.886, 1.587, 1.919], [3.456, 8.895, 0.141]], "O": [[3.417, 3.761, 4.975], [2.328, 2.281, 0.891], [6.774, 8.957, 7.135], [2.717, 6.68, 5.385], [0.026, 5.995, 6.387], [1.189, 8.488, 7.002], [6.567, 0.6, 8.222], [9.093, 0.686, 8.525], [5.772, 2.644, 5.898], [4.138, 0.426, 0.145], [0.65, 0.265, 7.398], [0.417, 4.615, 0.24], [8.636, 6.784, 6.721], [0.002, 0.536, 10.64], [1.778, 4.733, 3.12], [5.364, 2.658, 0.243], [10.279, 2.053, 4.899], [4.292, 4.195, 2.536], [4.718, 2.872, 8.253], [8.095, 3.791, 7.542], [3.005, 7.034, 8.895], [0.52, 9.842, 3.711], [9.388, 2.72, 0.003], [9.068, 6.839, 9.672], [6.073, 9.312, 9.843], [3.866, 4.47, 10.447], [5.635, 5.633, 7.409], [8.532, 4.842, 4.753], [3.095, 9.56, 5.454], [11.123, 8.637, 9.548], [0.429, 7.223, 3.702], [5.697, 5.089, 4.844], [4.358, 9.925, 7.624], [6.931, 8.854, 4.525], [2.159, 9.867, 9.272], [9.245, 7.745, 4.373], [5.863, 10.148, 2.183], [2.171, 6.312, 0.169], [0.61, 6.19, 8.915], [3.057, 0.842, 6.267], [4.742, 7.717, 4.07], [8.748, 7.615, 1.547], [2.614, 4.661, 7.597], [6.881, 4.303, 2.293], [1.68, 2.946, 9.662], [3.148, 9.878, 2.923], [10.288, 5.329, 2.687], [8.698, 10.709, 5.21], [6.817, 4.996, 10.566], [4.321, 1.68, 3.017], [5.413, 6.757, 1.309], [7.34, 0.855, 0.204], [3.644, 0.784, 8.874]], "Sr": [[1.258, 2.473, 6.295], [7.088, 6.728, 3.204], [1.84, 10.881, 1.108], [5.474, 6.879, 9.504], [9.051, 3.193, 2.947], [7.325, 2.666, 9.616], [8.415, 1.645, 6.404], [9.04, 5.16, 0.32]], "Zr": [[4.941, 0.994, 7.152], [3.498, 0.208, 4.299], [1.809, 8.05, 10.354], [5.489, 4.702, 0.781], [3.662, 2.314, 10.229], [7.421, 5.176, 6.466], [5.222, 9.107, 5.729], [10.656, 10.69, 8.882], [5.701, 3.15, 3.807], [7.644, 10.158, 8.813], [10.193, 7.299, 8.082], [9.613, 8.278, 11.008], [9.265, 0.467, 0.672], [2.521, 2.877, 2.827], [2.082, 8.392, 4.08], [4.232, 10.16, 9.84], [0.254, 2.559, 0.12], [5.784, 0.926, 1.389], [3.726, 5.763, 3.862], [10.21, 8.688, 2.733]]}}, "structure_relaxed_by_dft": {"cubic_cell_side_angstrom": 11.161, "positions_angstrom": {"Hf": [[1.863, 6.559, 7.168], [7.273, 10.744, 3.689], [2.287, 10.235, 7.263], [4.432, 4.172, 6.717], [0.982, 6.142, 1.851], [4.388, 8.424, 1.907], [1.975, 4.961, 9.823], [10.905, 0.635, 3.691], [8.423, 8.854, 5.978], [10.175, 5.985, 4.611]], "N": [[2.764, 7.157, 2.583], [9.388, 9.238, 7.749], [0.232, 8.152, 1.033], [6.952, 1.566, 3.104], [9.001, 10.042, 10.495], [5.485, 11.032, 5.196], [9.19, 10.544, 2.498], [1.752, 1.29, 3.911], [10.897, 1.593, 1.926], [3.452, 8.891, 0.145]], "O": [[3.45, 3.694, 4.935], [2.314, 2.292, 0.886], [6.777, 8.968, 7.143], [2.727, 6.653, 5.373], [0.015, 5.992, 6.367], [1.226, 8.478, 6.946], [6.564, 0.608, 8.209], [9.095, 0.689, 8.558], [5.818, 2.675, 5.892], [4.1, 0.44, 0.137], [0.654, 0.265, 7.373], [0.4, 4.617, 0.223], [8.598, 6.791, 6.707], [11.161, 0.547, 10.621], [1.75, 4.73, 3.14], [5.37, 2.645, 0.227], [10.279, 2.087, 4.891], [4.256, 4.189, 2.507], [4.716, 2.874, 8.232], [8.133, 3.809, 7.56], [2.971, 6.984, 8.89], [0.508, 9.824, 3.697], [9.35, 2.701, 0.054], [9.036, 6.798, 9.659], [6.073, 9.31, 9.849], [3.852, 4.456, 10.426], [5.621, 5.634, 7.396], [8.502, 4.825, 4.744], [3.113, 9.552, 5.432], [11.106, 8.587, 9.517], [0.412, 7.204, 3.691], [5.66, 5.098, 4.829], [4.346, 9.862, 7.616], [6.933, 8.845, 4.524], [2.141, 9.849, 9.257], [9.225, 7.723, 4.373], [5.839, 10.127, 2.195], [2.176, 6.294, 0.179], [0.591, 6.146, 8.879], [3.074, 0.835, 6.256], [4.754, 7.709, 4.042], [8.718, 7.624, 1.553], [2.604, 4.636, 7.554], [6.849, 4.306, 2.284], [1.677, 2.935, 9.626], [3.132, 9.852, 2.909], [10.243, 5.326, 2.657], [8.678, 10.721, 5.214], [6.793, 4.985, 10.538], [4.301, 1.676, 2.994], [5.398, 6.742, 1.308], [7.302, 0.783, 0.148], [3.64, 0.772, 8.829]], "Sr": [[1.262, 2.483, 6.315], [7.08, 6.707, 3.208], [1.825, 10.872, 1.123], [5.479, 6.886, 9.484], [9.032, 3.185, 2.94], [7.307, 2.658, 9.605], [8.461, 1.66, 6.434], [8.998, 5.14, 0.333]], "Zr": [[4.962, 1.012, 7.123], [3.496, 0.203, 4.283], [1.806, 8.036, 10.361], [5.45, 4.694, 0.766], [3.644, 2.307, 10.198], [7.412, 5.164, 6.462], [5.226, 9.087, 5.735], [10.673, 10.656, 8.87], [5.677, 3.151, 3.793], [7.654, 10.158, 8.828], [10.16, 7.261, 8.071], [9.602, 8.238, 10.987], [9.244, 0.481, 0.665], [2.497, 2.874, 2.836], [2.061, 8.38, 4.087], [4.227, 10.15, 9.819], [0.26, 2.555, 0.119], [5.767, 0.919, 1.366], [3.723, 5.76, 3.843], [10.165, 8.678, 2.734]]}}, "run_times": ["melt and quench on the learned potential PET-MAD-S 1.6 (with VASP's single points, to correct its pressure), 6 runs (98 to 101 atoms): 4,992 to 8,583 s each on 4 vCPUs (AMD EPYC).", "r²SCAN+rVV10 relaxation in VASP, 6 runs (98 to 101 atoms): 313 to 999 s each on 16 vCPUs (AMD EPYC, Intel Xeon).", "r²SCAN response to a field in VASP, 4 runs (98 to 101 atoms): 2,178 to 3,670 s each on 16 vCPUs (AMD EPYC).", "r²SCAN+rVV10 force constants in VASP, 4 runs (98 to 101 atoms): 553 to 1,281 s each on 16 vCPUs (AMD EPYC, Intel Xeon).", "r²SCAN+rVV10 elastic constants in VASP, 6 runs (98 to 101 atoms): 1,154 to 1,840 s each on 16 vCPUs (AMD EPYC).", "HSE06 levels in VASP, 4 runs (98 to 101 atoms): 305 to 431 s each on 16 vCPUs (AMD EPYC, Intel Xeon).", "r²SCAN optical spectrum in VASP, 4 runs (98 to 101 atoms): 641 to 1,340 s each on 16 vCPUs (AMD EPYC, Intel Xeon)."]}